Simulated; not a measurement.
{"material": "amorphous Sb₁₉As₉Te₆₅Se₇", "nominal_atomic_percent": {"As": 9.0, "Sb": 19.0, "Se": 7.0, "Te": 65.0}, "how_its_cells_were_made": "A learned potential (a NEP) cooled 6 melts of about 100 atoms (starting temperature 1200 K) at 0.7 to 2.1 K/ps, under 0.3 GPa, and another, PET-MAD, annealed them. VASP, in r²SCAN+rVV10 without spin, then relaxed each glass's atoms and volume at 0 K. The melts were cooled under a load, which was chosen to bring six trial glasses near their measured densities. So fast a quench leaves more disorder than a real glass has, and the composition may really crystallise or unmix.", "cell": "Number 4 of 6. One cell's values scatter about the glass's.", "atoms_in_the_cell": {"As": 9, "Sb": 19, "Se": 7, "Te": 65}, "structure": {"method": "A learned potential's quench, last relaxed in r²SCAN+rVV10 by our DFT code.", "cubic_cell_side_angstrom": 15.131, "positions_angstrom": {"As": [[7.35, 6.35, 7.54], [10.91, 7.84, 4.86], [8.49, 7.77, 10.18], [2.76, 13.16, 2.48], [9.77, 11.21, 3.65], [2.82, 12.18, 9.59], [4.62, 11.78, 1.45], [12.31, 4.46, 0.44], [5.29, 12.33, 9.33]], "Sb": [[6.01, 0.59, 1.17], [8.28, 13.84, 7.35], [14.26, 9.94, 13.13], [13.68, 10.89, 5.43], [0.36, 8.98, 9.02], [10.65, 1.84, 7.82], [13.32, 5.27, 8.41], [6.52, 9.44, 7.39], [1.02, 6.78, 5.51], [7.6, 14.5, 11.27], [2.02, 5.04, 13.48], [7.46, 11.85, 14.52], [13.78, 2.85, 5.39], [0.54, 14.34, 13.94], [9.3, 3.19, 2.72], [12.92, 12.47, 1.32], [7.57, 3.63, 13.98], [7.77, 7.72, 13.86], [11.52, 14.75, 4.58]], "Se": [[10.33, 5.3, 1.57], [5.43, 11.82, 6.99], [10.06, 14.49, 9.08], [10.12, 6.96, 8.59], [12.85, 0.64, 6.89], [9.81, 7.82, 12.2], [1.37, 6.56, 9.7]], "Te": [[4.74, 5.39, 7.68], [4.31, 14.55, 4.16], [4.0, 7.08, 13.18], [10.57, 12.09, 6.05], [11.89, 9.59, 3.14], [4.93, 7.69, 1.51], [13.32, 12.31, 11.88], [5.8, 14.91, 9.01], [8.05, 4.11, 8.83], [1.98, 14.55, 10.25], [13.75, 7.77, 6.95], [10.04, 13.39, 2.21], [0.43, 2.63, 10.75], [2.01, 0.39, 7.59], [0.83, 9.53, 4.26], [14.15, 13.34, 3.97], [1.01, 1.46, 4.19], [4.85, 2.9, 14.46], [10.96, 3.16, 13.63], [11.26, 10.86, 14.13], [0.37, 11.63, 0.2], [12.11, 1.9, 2.97], [2.0, 12.94, 6.68], [8.42, 7.95, 4.01], [12.58, 2.44, 10.11], [4.59, 8.41, 4.27], [0.01, 2.25, 13.47], [1.68, 9.43, 12.04], [13.18, 14.93, 15.11], [4.44, 8.52, 9.07], [4.08, 1.48, 12.2], [11.44, 4.6, 11.35], [9.57, 12.64, 12.72], [3.07, 9.71, 0.89], [11.49, 4.47, 6.37], [8.19, 10.34, 9.54], [3.06, 11.82, 12.29], [5.9, 10.82, 3.55], [0.58, 6.47, 0.53], [7.76, 5.52, 5.08], [6.92, 13.9, 3.27], [15.04, 6.17, 11.8], [12.98, 6.72, 14.46], [5.65, 14.0, 13.22], [12.01, 10.92, 9.69], [6.16, 2.96, 7.14], [6.76, 4.61, 1.86], [3.75, 5.33, 4.85], [0.73, 3.39, 2.22], [5.34, 2.51, 3.17], [8.76, 1.35, 0.52], [9.23, 9.74, 0.62], [14.71, 12.09, 7.91], [6.18, 5.8, 12.04], [14.2, 5.22, 3.57], [2.6, 9.11, 6.89], [8.29, 2.05, 11.57], [12.98, 8.5, 10.67], [2.59, 15.12, 0.7], [0.49, 4.03, 7.39], [3.06, 5.4, 1.92], [10.32, 9.34, 7.16], [6.15, 9.86, 12.99], [8.78, 0.98, 5.66], [3.16, 3.69, 10.77]]}}, "density": {"method": "The volume that VASP's r²SCAN+rVV10 gave after the learned potential's quench.", "known_error": "It was about 4% under the measured density in 32 chalcogenide glasses and films.", "g_per_cm3": 5.67}, "thermal_conductivity": {"method": "Calculated by the harmonic theory of Allen and Feldman, in r²SCAN+rVV10 without spin, by our plane-wave PAW DFT code. That relaxed the cell's atoms again at its volume, to 0.003 eV/Å, and found its force constants by perturbation theory, at 300 eV and Γ. They were interpolated to 4×4×4 wavevectors. The long-ranged forces of the Born charges are left out in this cell, where the filled and empty levels at that k-point, which may be a defect's, lie within 0.5 eV, and the levels there are smeared by 0.05 eV. A mode's diffusivity sums its couplings to the others by the heat flux, and we gave that sum's delta function a Gaussian's standard deviation of 0.28 meV, which is four spacings of the lower half of the modes. The modes have Bose–Einstein statistics, and the structure is frozen at every temperature. Anharmonicity, the long free paths of sound waves, any electrons' heat and a film's interfaces are left out.", "known_error": "It usually reads low, and it failed its check on changes. For about 35 chalcogenide glasses and films at room temperature, it gave a median of about 0.75 of the measured value, and 0.6 to 1.15 for eight in ten. Most bulk selenides read about 0.7, as did Ge₂Sb₂Te₅, the best-measured film, while one laboratory's films and two Te-rich glasses mostly read high. It followed the changes among bulk Ge–Ga–Se glasses, but among like tellurides it did worse than assuming none. Other temperatures are unchecked, and many such glasses soften or crystallise below 600 K.", "at_300_k_w_per_m_k": 0.152, "along_x_y_and_z_at_300_k_w_per_m_k": [0.16, 0.155, 0.14], "by_temperature_w_per_m_k": {"100 K": 0.143, "150 K": 0.148, "200 K": 0.15, "250 K": 0.151, "300 K": 0.152, "400 K": 0.152, "500 K": 0.152, "600 K": 0.152}}, "notes_on_the_results": {"remarks": ["1 of the 6 melts showed Bragg peaks at first, and ended amorphous only when cooled again, faster."]}, "run_times": ["r²SCAN+rVV10 relaxation, perturbation theory and Allen–Feldman sums in our DFT code (100 atoms): 3,243 s on 16 vCPUs (AMD EPYC)."]}